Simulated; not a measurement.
{"formula": "Sc2GeSe4", "space_group": "Fd-3m", "property": "point defect", "of": {"defect": "Se vacancy"}, "method": {"name": "r²SCAN+rVV10 supercell at one k-point, searched from several starting structures in PBEsol, corrected for its size, and set against HSE06's band edges", "program": "VASP 6.6.1, with our DFT code for the band edges and the permittivity, and pydefect 0.10.1 for the correction", "known_error": "Seven anion vacancies' levels were 0.6 eV from measured ones on average; formation energies were 0.5 eV off for Schottky and Frenkel pairs, nearly all in halides, and a like calculation of neutral oxygen vacancies was 0.8 eV off."}, "notes": ["Charges from +2 to 0 were calculated, in a supercell of 56 atoms whose images lie 11.3 Å apart. There, at one mean-value k-point, away from Γ, VASP relaxed six defect structures with PBEsol, and then, with r²SCAN+rVV10, the best at each charge that the defect held. A relaxation stops, often at its first step in the second functional, once it is predicted to gain under 4 meV more in the first or 8 meV in the second, and that gain is counted. One that runs out of steps may have up to 50 meV left. The size correction (after Kumagai and Oba) uses a static permittivity of 21."], "caution": "Some of these results are doubtful; see the notes after them.", "structure": {"origin_choice": 2, "cell": {"a": 11.253}, "sites": [["Sc", "16c", 0, 0, 0], ["Ge", "8b", 0.375, 0.375, 0.375], ["Se", "32e", 0.2402, 0.2402, 0.2402]], "relaxed_in": "r²SCAN+rVV10", "starting_structure": "a calculated one from the Open Quantum Materials Database"}, "values": {"host_band_gap_eV": 1.25, "stable_charges": null, "transition_levels": [{"charges": "+2/+1", "above_valence_band_eV": null, "below_conduction_band_eV": null}, {"charges": "+1/0", "above_valence_band_eV": null, "below_conduction_band_eV": null}], "formation_energy_with_fermi_level_at_valence_band_top_eV": {"+2": 1.76, "+1": 2.93, "0": 4.15}, "formation_energy_with_fermi_level_in_mid_gap_eV": 3.0, "growth_for_these_energies": {"favours_the_defect": "most", "chemical_potentials_from_elements_at_0_K_eV": {"Se": -0.48}, "in_equilibrium_with": ["the phases into which the crystal would decompose, in its place", "elemental Ge", "solid GeSe from Alexandria"]}, "opposite_growth": {"chemical_potentials_from_elements_at_0_K_eV": {"Se": -0.42}, "in_equilibrium_with": ["the phases into which the crystal would decompose, in its place", "solid GeSe from Alexandria", "solid GeSe₂ from the Materials Project"], "adds_to_formation_energy_eV": 0.06}}, "ground_state": {"method": "r²SCAN+rVV10", "program": "our DFT code", "energy_above_hull_meV_per_atom": 88, "magnetic_order": "none"}, "notes_on_the_results": {"notes": ["Aligned by the mean electrostatic potential, HSE06's valence-band top lies 0.05 eV below r²SCAN+rVV10's, and its conduction-band bottom 0.38 eV above r²SCAN+rVV10's, whose gap is 0.82 eV with the supercell's settings. Unless it is said below, a deep level stays put while those edges move, so its depth changes by that edge's shift.", "The level (+2/+1) is shallow: no deeper state of its electron was found by a search that began in PBEsol, and a hydrogen-like model with a calculated band mass of 0.66 free-electron masses binds it by roughly 0.078 eV. The level (+1/0) is shallow: no deeper state of its electron was found by a search that began in PBEsol, and a hydrogen-like model with a calculated band mass of 0.66 free-electron masses binds it by roughly 0.02 eV.", "At a charge of +2, its nearest Ge (at first 2.63 Å away) moves about 0.3 Å inwards, and its 3 nearest Sc (at first 2.71 Å away) move about 0.35 Å outwards.", "These energies put the crystal 88 meV per atom above its competing phases of other formulas, so it is taken as level with them, which narrows the chemical potentials' range or fixes them.", "No run was made at a negative charge, since the search stops where PBEsol shows no level of the defect's own for more electrons, so such a state isn't ruled out.", "A separate search, for the crystal's doping limits, found this defect lower, with a formation energy at the valence-band top of 4.93 eV at a charge of −2. So which charges are stable isn't settled, nor is any level or energy that this undercuts.", "These numbers aren't settled, and are only for information. The charges that came out stable are +2, +1 and 0. Counted from the valence-band top, the runs put the level (+2/+1) at 1.17 eV and the level (+1/0) at 1.23 eV.", "No growth is in equilibrium with so unstable a crystal. Its own atoms' chemical potentials are on average 0.09 eV higher than those that are used, and one element's may be many times that, which would shift the formation energies, but not the levels.", "The remaining notes are on the crystal's structure and ground state.", "Another structure of this formula, one built by analogy in space group Pnma, lies 16 meV per atom below the crystal.", "At its size, the gap in r²SCAN+rVV10 is typically 20 to 40% too narrow, by our tests, and can be under half the real one."]}, "run_times": {"this_property": ["Our DFT code, r²SCAN single point, 2 runs (14 atoms): 8 s (3×3×3 k-mesh) and 10 s (5×5×5 k-mesh) on 4 vCPUs (AMD EPYC).", "Our DFT code, r²SCAN single point with band energies, 3 runs (14 atoms, 4×4×4 k-mesh): from 12 s (bands at 15 k-points) to 16 s (bands at 33 k-points) on 4 vCPUs (AMD EPYC), summing to 42 s.", "Our DFT code, HSE06 single point with band energies (14 atoms, 4×4×4 k-mesh, bands at 2 k-points): 1.9 min on 16 vCPUs (AMD EPYC).", "Our DFT code, r²SCAN single point with band energies (14 atoms, 4×4×4 k-mesh, bands at 4 k-points): 9 s on 4 vCPUs (AMD EPYC).", "Our DFT code, r²SCAN DFPT Γ-point phonons, permittivity and Born charges with their ground state (14 atoms, 4×4×4 k-mesh, 6×6×6 k-mesh for the density and further k-points of its own for the field's response): 73 s on 16 vCPUs (AMD EPYC).", "pydefect, finite-size charge corrections, 4 runs: 2 to 3 s each on 4 vCPUs, summing to 10 s.", "Its runs, timed or not, include those on the perfect crystal, and any on an element, but not those behind its hull of competing phases."]}}